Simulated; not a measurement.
{"formula": "Bi2Mo2O9", "space_group": "P2_1/c", "property": "relaxed structure and ground state", "method": {"name": "rVV10", "program": "VASP 6.6.1", "in_general": "The crystal is relaxed with density functional theory in VASP, a plane-wave PAW code, using rVV10, a nonlocal van der Waals functional, with spin. DFT starts from a learned potential's guess (PET-MAD or PET-OMat) where that lies near the starting structure, and from the starting structure too where the guess goes far. A few collinear magnetic orders are tried wherever a moment survives, and the relaxation keeps the starting symmetry unless such an order lowers it. All this is at 0 K, for perfectly ordered crystals, without zero-point energy, spin–orbit coupling or a Hubbard U. VASP gives the energies, forces and stresses, and our own optimiser moves the atoms and the cell, with the stress corrected for the finite cutoff.", "caveats": ["Spin–orbit coupling, which is left out, may narrow this gap. In our tests on 266 insulators with bismuth, pooled over methods from PBE and r²SCAN to hybrids and G₀W₀, it took 0.45 eV off the gap in the median, and up to 1.7."]}, "values": {"volume_Å3_per_atom": 15.2, "density_g_per_cm3": 6.33, "formation_energy_eV_per_atom": -1.911, "band_gap_eV": 2.59, "least_direct_gap_eV": 2.62, "magnetic_order": "none"}, "structure": {"cell": {"a": 11.986, "b": 10.928, "c": 16.98, "beta": 134.69}, "sites": [["Bi", "4e", 0.0041, 0.1227, 0.2449], ["Bi", "4e", 0.3371, 0.6244, 0.2524], ["Bi", "4e", 0.3462, 0.6223, 0.6014], ["Bi", "4e", 0.3531, 0.1219, 0.599], ["Mo", "4e", 0.0032, 0.6248, 0.9198], ["Mo", "4e", 0.0022, 0.6285, 0.5858], ["Mo", "4e", 0.3294, 0.6231, 0.9178], ["Mo", "4e", 0.3367, 0.1315, 0.9187], ["O", "4e", 0.0859, 0.2409, 0.6829], ["O", "4e", 0.0863, 0.5054, 0.9013], ["O", "4e", 0.0976, 0.008, 0.9087], ["O", "4e", 0.0956, 0.7442, 0.6929], ["O", "4e", 0.1442, 0.2065, 0.0409], ["O", "4e", 0.1493, 0.0525, 0.5989], ["O", "4e", 0.1517, 0.5634, 0.5983], ["O", "4e", 0.1653, 0.6898, 0.0559], ["O", "4e", 0.2072, 0.514, 0.8075], ["O", "4e", 0.2174, 0.2524, 0.9009], ["O", "4e", 0.2185, 0.744, 0.9098], ["O", "4e", 0.2215, 0.0116, 0.8177], ["O", "4e", 0.4334, 0.5447, 0.0448], ["O", "4e", 0.4451, 0.0623, 0.0535], ["O", "4e", 0.4541, 0.6958, 0.9063], ["O", "4e", 0.4565, 0.1891, 0.9014], ["O", "4e", 0.4696, 0.738, 0.752], ["O", "4e", 0.4733, 0.0062, 0.7487]], "relaxed_in": "rVV10", "starting_structure": "a measured one from the Crystallography Open Database", "before_relaxation": {"space_group": "P2_1/c", "cell": {"a": 11.899, "b": 10.813, "c": 16.86, "beta": 134.76}, "sites": [["Bi", "4e", 0.0027, 0.1232, 0.2441], ["Bi", "4e", 0.3408, 0.6228, 0.253], ["Bi", "4e", 0.345, 0.6229, 0.6033], ["Bi", "4e", 0.3566, 0.1209, 0.6002], ["Mo", "4e", 0.0053, 0.625, 0.9216], ["Mo", "4e", 0.0079, 0.6272, 0.5893], ["Mo", "4e", 0.3301, 0.623, 0.9173], ["Mo", "4e", 0.3365, 0.1321, 0.9209], ["O", "4e", 0.075, 0.241, 0.674], ["O", "4e", 0.079, 0.505, 0.899], ["O", "4e", 0.091, 0.006, 0.907], ["O", "4e", 0.098, 0.74, 0.694], ["O", "4e", 0.137, 0.2, 0.038], ["O", "4e", 0.143, 0.056, 0.595], ["O", "4e", 0.158, 0.563, 0.605], ["O", "4e", 0.168, 0.687, 0.056], ["O", "4e", 0.211, 0.512, 0.808], ["O", "4e", 0.214, 0.249, 0.899], ["O", "4e", 0.22, 0.743, 0.909], ["O", "4e", 0.227, 0.011, 0.823], ["O", "4e", 0.432, 0.546, 0.044], ["O", "4e", 0.436, 0.066, 0.053], ["O", "4e", 0.449, 0.692, 0.903], ["O", "4e", 0.453, 0.187, 0.903], ["O", "4e", 0.467, 0.739, 0.752], ["O", "4e", 0.472, 0.007, 0.745]]}}, "measured": ["The calculation began from the structure of COD 1529758 (Chen and Sleight, Journal of Solid State Chemistry, 1986)."], "notes_on_the_results": {"notes": ["Relaxed Bi₂Mo₂O₉: space group P2_1/c, 104 atoms in the primitive cell, 15.20 Å³ per atom, 6.33 g/cm³", "Neighbours: Bi1 has 8 O at 2.38 to 2.56 Å [BiO₈ square antiprism]. Bi2 and Bi3 have 8 O at 2.19 to 2.84 Å. Bi4 has 8 O (2 at 2.23 and 6 at 2.51 to 2.89 Å, the nearest two 72° apart). Mo1, Mo2, Mo3 and Mo4 have 4 O at 1.77 to 1.83 Å [MoO₄ tetrahedron, angles 106 to 116°]. O1, O7, O9, O13 and O16 have 1 Mo at 1.77 to 1.80 Å and 1 Bi at 2.38 to 2.52 Å (Mo–O–Bi 132 to 142°). O2, O3, O10 and O11 have 1 Mo at 1.80 to 1.83 Å and 2 Bi (1 at 2.42 to 2.51 and 1 at 2.81 to 2.89 Å). O4, O6, O8, O12, O14 and O15 have 1 Mo at 1.80 to 1.82 Å and 2 Bi at 2.46 to 2.74 Å. O5 has 1 Mo at 1.77 Å and 1 Bi at 2.70 Å (Mo–O–Bi 131°). O17 and O18 have 3 Bi at 2.19 to 2.24 Å. The shortest Bi–Bi distance is 3.62 Å, Bi–Mo 3.84 Å and Mo–Mo 3.90 Å.", "Formation energy: −1.911 eV per atom, from rhombohedral Bi (space group R-3m), bcc Mo (space group Im-3m) and O₂ molecules.", "Magnetism: no moments survive from a start with parallel spins.", "Band gap (rVV10): 2.59 eV, indirect, from the zone-boundary point k = (0, 0, 0.5) to a point near k = (0.04, 0, 0.12). At their nearest, the two edges' k-points lie 0.18 Å⁻¹ apart. The least direct gap is 2.62 eV, at a point near k = (0.02, 0, 0.3). Spin–orbit coupling, which is left out, may narrow this gap. In our tests on 266 insulators with bismuth, pooled over methods from PBE and r²SCAN to hybrids and G₀W₀, it took 0.45 eV off the gap in the median, and up to 1.7. Here k is in the reciprocal axes of the conventional cell."]}, "run_times": {"this_calculation": ["The learned potential PET-MAD, first guess at the structure, which DFT may not use (104 atoms): 50 s on 4 vCPUs (AMD EPYC).", "VASP, rVV10 single point, 2 runs (104 atoms): 59 min (4 k-points, spin-polarised, light settings) and 85 min (3×3×3 k-mesh) on 32 vCPUs (AMD EPYC).", "The learned potential PET-OMat, finite-difference Hessian to precondition DFT's relaxation (104 atoms): 59 s on 4 vCPUs (AMD EPYC).", "VASP, rVV10 relaxation (104 atoms, 4 k-points, 5 steps): 2.2 h on 32 vCPUs (AMD EPYC).", "VASP, rVV10 single point with band energies (104 atoms, 8 k-points, bands at 102 k-points): 8.5 h on 32 vCPUs (AMD EPYC).", "Together these used 419 vCPU-hours."]}}